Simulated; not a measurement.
{"material": "perovskite SrTiO₃ with 1 Ba for Sr in 4 formula units, as a (001) film at +2% biaxial strain", "wanted": "its permittivity, soft modes and gap, as a capacitor's dielectric", "series": ["perovskite SrTiO₃ with n times 1 Ba for Sr, with its cations in a quasi-random order, as a (001) film at +2% biaxial strain: the share changes", "perovskite SrTiO₃ with 1 Ba for Sr in 4 formula units, as a (001) film under biaxial strain: the strain changes", "perovskite SrTiO₃ with 1 Ba for Sr in 4 formula units, as a (hkl) film at +2% biaxial strain: the film's plane changes", "perovskite SrTiO₃ with n times 1 Ba for Sr, in the lowest arrangement found, as a (001) film at +2% biaxial strain: the share changes"], "method": "Plane-wave PAW DFT in VASP 6.6.1 (a patched build, r10), at 0 K and without spin, in a neutral periodic cell, Sr₃BaTi₄O₁₂. It has a cutoff of 600 eV, mostly the GW potentials, a correction for Pulay stress, and 16 k-points, moved a quarter of a step off Γ. The learned potential PET-MAD searched for distortions from 33 shaken starts, and PBEsol relaxed its lowest 2 minima and went on from the lowest. Each functional relaxed the atoms and the lattice itself, and went on downhill wherever a vibration at Γ was unstable, alone or with a strain, whose stiffness was taken from the learned potential. So only distortions with this cell's period were tried. The film is a bulk cell with no surfaces, which can stretch and shear out of its plane. Its strain is counted from the stress-free cell's lattice in the same functional, made cubic at its own volume, and is positive in tension. Force constants are by central differences: along all 57 directions in PBEsol, and along the soft and polar ones (12 in r²SCAN+rVV10 and 11 in the LDA) in the others, with PBEsol's between the rest. Optical permittivities and Born charges are by perturbation theory, which VASP doesn't have for meta-GGAs. So each permittivity that is labelled r²SCAN+rVV10 has that functional's structure and forces, but PBEsol's optical part and Born charges on that structure. For fields of 1 MV/cm, the atoms are relaxed at fixed strain under the field's forces on their zero-field Born charges, with the symmetry that the field leaves. Gaps are on a finer mesh through Γ. A hybrid's is for the r²SCAN+rVV10 structure, as PBEsol's gap there plus the hybrid's change from it on a coarse mesh. The dielectric-dependent hybrid is PBE0 with its share of exact exchange set to 1 over PBEsol's mean optical permittivity there.", "definitions": "Permittivities are relative and at fixed strain, for one domain with classical ions at 0 K, and have no part from moving walls, hopping defects or carriers. a, b and c are the conventional axes of the ideal perovskite structure, as this cell deforms them. Where it shears them, values along a, b and c are along the three perpendicular directions that lie nearest to them. A mean is a third of the trace. A numerical range is for every force constant being 0.1 eV/Å² stiffer or softer, and a permittivity is given as over a value where a direction that carries a dipole is too flat to resolve. The permittivity between two fields is the change in electric displacement over the change in field, each applied to the relaxed cell. An axis's soft mode is the lowest transverse vibration that gives at least a tenth of the ions' permittivity along it, or else the one that gives most. Where several give about a tenth, a slight change in the forces can change which that is. Even with no strain, a film's plane can split equal vibrations, and so their share. A negative frequency is an imaginary one. A polar distortion is one that allows a polarisation which the ions on their ideal sites wouldn't, and may be only a dopant's off-centring. Shifts are from the nearest ideal sites, less the anions' mean shift. Their polarisation has no part from the electrons, and includes that of the atoms that move around a dopant or vacancy, which isn't ferroelectricity. Space groups hold within 0.012 Å, and coordinations are Hoppe's effective ones. A cell's framework is the bonds of the cations on Ti's sites, up to 1.3 times each one's mean length. The cell counts as its phase while it keeps most of the ideal framework's bonds, gains few others, and keeps roughly its shape, so it may be tilted, distorted, or rebuilt around a dopant.", "known_errors": ["Against measurements, where the first method is judged by marks that were set beforehand. In these checks alone, a cell with any polar distortion counts as having a 1/ε of 0, since none of the measured crystals is ferroelectric.", "1/ε of titanates and KTaO₃ at room temperature, in r²SCAN+rVV10, PBEsol and the LDA: 5 values are off by a mean 46%, 61% and 32%, or with signs −43%, −61% and −12% (mark 20%). That misses. Scored again afterwards, with each polar cell's own permittivity: 5 values are off by a mean 36%, 42% and 32%, or with signs −33%, −41% and −12%.", "1/ε of rutile, titanates and BaZrO₃ under 50 K, in r²SCAN+rVV10, PBEsol and the LDA: 6 values are off by a mean 32%, 49% and 31%, or with signs −27%, −49% and −2.7% (mark 20%). That misses.", "1/ε between undoped oxides or their axes, in r²SCAN+rVV10, PBEsol and the LDA: 20 changes are off by 23%, 24% and 26% of their mean size (mark 50%); the sign is right in 20, 20 and 20 of 20 (mark 80%). That passes. Scored again afterwards, with each polar cell's own permittivity: 20 changes are off by 24%, 26% and 26% of their mean size; the sign is right in 20, 19 and 20 of 20.", "1/ε with doping or alloying, in rutile, perovskites and MgO, where Al in rutile has only a sign, in r²SCAN+rVV10, PBEsol and the LDA: 7 changes are off by 132%, 122% and 136% of their mean size (mark 50%); the sign is right in 8, 5 and 7 of 10 (mark 80%). That misses. Scored again afterwards, with each polar cell's own permittivity: 7 changes are off by 62%, 72% and 63% of their mean size; the sign is right in 8, 6 and 7 of 10.", "Whether a crystal, alloy or strained film is ferroelectric when cold, in r²SCAN+rVV10, PBEsol and the LDA: it's right in 17, 15 and 17 of 19 (mark 80%). That passes.", "Anatase's soft mode under strain, with no measurement on strained rutile, in r²SCAN+rVV10, PBEsol and the LDA: 3 changes are off by 113%, 121% and 62% of their mean size (mark 50%); the sign is right in 3, 3 and 3 of 3 (mark 100%). That misses.", "SrTiO₃'s permittivity between ±1 MV/cm at room temperature, from a fit that is probably extrapolated, and which of two directions in rutile a field lowers more, in r²SCAN+rVV10, PBEsol and the LDA: 1 value is off by 39%, 54% and 17%, or with signs 39%, 54% and 17% (mark 30%); the sign is right in 1, 1 and 1 of 1 (mark 100%). That misses.", "Undoped oxides' soft modes at room temperature, in r²SCAN+rVV10, PBEsol and the LDA: 11 values are off by a mean 17%, 27% and 15%, or with signs −14%, −27% and −9% (mark 15%). That misses.", "Lattice constants from rutile to RuO₂, IrO₂ and SnO₂, in r²SCAN+rVV10, PBEsol and the LDA: 6 changes are off by 10%, 17% and 16% of their mean size (mark 20%); the sign is right in 6, 6 and 6 of 6 (mark 100%). That passes.", "Undoped oxides' lattice constants at room temperature, in r²SCAN+rVV10, PBEsol and the LDA: 12 values are off by a mean 0.2%, 0.3% and 1.2%, or with signs −0.2%, −0.3% and −1.2% (mark 0.5%). That passes.", "Undoped oxides' optical permittivity, which for the first method is PBEsol's on its structure, in r²SCAN+rVV10, PBEsol and the LDA: 7 values are off by a mean 15%, 16% and 15%, or with signs 15%, 16% and 15% (mark 10%). That misses.", "Undoped oxides' gaps, mostly optical ones, in HSE06, the dielectric-dependent hybrid, r²SCAN+rVV10, PBEsol and the LDA: 18 values are off by a mean 8%, 6%, 29%, 42% and 40%, or with signs −2.6%, 3.0%, −29%, −42% and −40% (mark 10%); 11 changes are off by 38%, 20%, 38%, 48% and 43% of their mean size (mark 50%); the sign is right in 10, 11, 10, 9 and 10 of 11 (mark 80%). That passes.", "Undoped SrTiO₃ is slightly ferroelectric here in r²SCAN+rVV10 and PBEsol, but not in the LDA, so a change that undoes this can raise its permittivity. The real crystal isn't polar even when cold, because of its ions' quantum motion, which is left out here.", "A ferroelectric cell's permittivity is that of one frozen domain. So a dopant or strain that makes it more polar can lower it here, and yet raise it at room temperature, by bringing the Curie point nearer. No such permittivity has a check against measurements.", "A finer k-mesh moved a soft mode's force constant by up to 0.1 eV/Å² in rutile, anatase and SrTiO₃, which is about 3% of a permittivity of 100, and 30% of one of 1,000. Equivalent axes can differ by as much. Four cases were repeated whole on finer meshes, which moved their gaps by under 1%.", "In the first 63 repeats in Quantum ESPRESSO, with other potentials, PBEsol's 1/ε differed by a median 3%. Soft crystals differed more: KTaO₃'s permittivity was about 330 here and 2,500 there, and BaO's 109 and 75.", "A doped cell is one arrangement, and not an average over them. So the arrangement, and the cell's shape, can decide the sign of a change, and of a trend with the share.", "The learned potential slightly favours polar forms. Of the first 135 cells that were searched again from another seed, two ended lower, by 1 and 4 meV per formula unit. "], "doubts": ["Some of these results are doubtful; see the notes after them."], "static_permittivity_normal_to_the_film": {"r²SCAN+rVV10": 99.7, "PBEsol": 104, "LDA": 89.3}, "static_permittivity_along_a_b_c": {"r²SCAN+rVV10": [52.2, 52.2, 99.7], "PBEsol": [53.4, 55.6, 104], "LDA": [63.0, 67.4, 89.3]}, "mean_static_permittivity": {"r²SCAN+rVV10": 68.0, "PBEsol": 71.1, "LDA": 73.2}, "principal_static_permittivities": {"r²SCAN+rVV10": [34.6, 69.8, 99.7], "PBEsol": [35.4, 73.6, 104], "LDA": [43.6, 86.9, 89.3]}, "optical_permittivity_along_a_b_c": {"PBEsol on the r²SCAN+rVV10 structure": [5.65, 5.65, 6.13], "PBEsol": [5.63, 5.63, 6.1], "LDA": [5.8, 5.8, 6.22]}, "normal to the film": {"static_permittivity's_numerical_range": {"r²SCAN+rVV10": [96.2, 103], "PBEsol": [100, 109], "LDA": [86.2, 92.7]}, "permittivity_between_fields_of_±1_MV_per_cm": {"r²SCAN+rVV10": 92.6, "PBEsol": 96.8, "LDA": 85.8}, "polarisation_gained_in_each_field_uC_per_cm2": {"r²SCAN+rVV10": [8.11, 8.11], "PBEsol": [8.48, 8.48], "LDA": [7.51, 7.51]}, "energy_stored_in_each_field_J_per_cm3": {"r²SCAN+rVV10": [3.87, 3.87], "PBEsol": [4.05, 4.05], "LDA": [3.67, 3.67]}}, "soft_mode_along_a_b_c_per_cm": {"r²SCAN+rVV10": [117, 117, 132], "PBEsol": [109, 71, 123], "LDA": [116, 68, 128]}, "its_share_of_the_ions'_permittivity": {"r²SCAN+rVV10": [0.18, 0.18, 0.23], "PBEsol": [0.15, 0.12, 0.25], "LDA": [0.12, 0.17, 0.2]}, "the_cell's_lowest_and_highest_optical_vibration_per_cm": {"PBEsol": [43, 802]}, "gap_eV": {"r²SCAN+rVV10": 2.55, "PBEsol": 2.19, "LDA": 2.11, "HSE06": 3.68, "dielectric-dependent hybrid": 3.71}, "dielectric-dependent_hybrid's_share_of_exact_exchange": 0.172, "space_group": {"r²SCAN+rVV10": "Pmm2, with a polar distortion", "PBEsol": "Pm, with a polar distortion", "LDA": "Pm, with a polar distortion"}, "a_b_c_A": {"r²SCAN+rVV10": [4.003, 4.003, 3.868], "PBEsol": [3.996, 3.996, 3.858], "LDA": [3.957, 3.957, 3.824]}, "angles_deg": {"r²SCAN+rVV10": [90.0, 90.0, 90.0], "PBEsol": [90.0, 90.0, 90.0], "LDA": [90.0, 90.0, 90.0]}, "volume_per_formula_unit_A3": {"r²SCAN+rVV10": 61.96, "PBEsol": 61.6, "LDA": 59.87}, "mean_polar_shift_of_Ti_along_a_b_c_A": {"r²SCAN+rVV10": [-0.127, 0.127, 0.0], "PBEsol": [-0.132, 0.132, 0.0], "LDA": [-0.114, 0.113, 0.0]}, "polarisation_of_the_ions'_shifts_by_formal_charges_uC_per_cm2": {"r²SCAN+rVV10": 25.8, "PBEsol": 27.5, "LDA": 24.4}, "mean_angle_at_the_anions_that_join_octahedra_deg": {"r²SCAN+rVV10": 172.1, "PBEsol": 171.1, "LDA": 171.5}, "saddles_that_it_left": {"PBEsol": ["Pmm2, with a vibration of 29i per cm, for a gain of 0.11 meV per formula unit"]}, "as_a_film": {"normal_along_a_b_c": [0.0, 0.0, 1.0], "mean_stress_in_the_plane_GPa": {"r²SCAN+rVV10": 4.0, "PBEsol": 3.7, "LDA": 4.7}, "energy_over_the_stress-free_cell_meV_per_formula_unit": {"r²SCAN+rVV10": 30.6, "PBEsol": 27.8, "LDA": 36.9}}, "what_explains_them_in_r²SCAN+rVV10": {"by_element": {"Ba": {"mean_bond_A": 2.819, "shortest_bond_A": 2.748, "coordination": 11.9, "largest_shift_A": 0.1, "mean_PBEsol_born_charge_along_a_b_c_e": [2.78, 2.78, 2.7]}, "Sr": {"mean_bond_A": 2.775, "shortest_bond_A": 2.645, "coordination": 11.6, "largest_shift_A": 0.16, "mean_PBEsol_born_charge_along_a_b_c_e": [2.6, 2.6, 2.54]}, "Ti": {"mean_bond_A": 1.941, "shortest_bond_A": 1.864, "coordination": 5.3, "largest_shift_A": 0.19, "mean_PBEsol_born_charge_along_a_b_c_e": [6.01, 6.01, 7.06]}, "O": {"largest_shift_A": 0.05, "mean_PBEsol_born_charge_along_a_b_c_e": [-2.89, -2.89, -3.21]}}, "framework's_bonds": {"ideal": 24, "lost": 0, "new": 0}, "valence_edge": {"over_the_mean_potential_at_the_oxygen_cores_eV": 122.23, "elements'_shares": {"O": 0.99}}, "conduction_edge": {"over_the_mean_potential_at_the_oxygen_cores_eV": 124.78, "elements'_shares": {"Ti": 0.92, "O": 0.06}}}, "changes": {"from": "perovskite SrTiO₃ with 1 Ba for Sr in 4 formula units, as a (001) film at 0% biaxial strain", "1000 over the static permittivity normal to the film": {"r²SCAN+rVV10": 6.0, "PBEsol": 4.8, "LDA": 9.4, "methods_agree_on_the_sign": "yes"}, "1000 over the mean static permittivity": {"r²SCAN+rVV10": 10.1, "PBEsol": 8.8, "LDA": 11.5, "methods_agree_on_the_sign": "yes"}, "the permittivity between fields of ±1 MV/cm normal to the film": {"r²SCAN+rVV10": -160.4, "PBEsol": -170.2, "LDA": -150.2, "methods_agree_on_the_sign": "yes"}, "the gap, in eV": {"r²SCAN+rVV10": 0.15, "PBEsol": 0.16, "LDA": 0.21, "HSE06": 0.17, "dielectric-dependent hybrid": 0.26, "methods_agree_on_the_sign": "yes"}}, "r²SCAN+rVV10_structure": {"cell_A": [[4.003, 4.003, 0.0], [4.003, -4.003, 0.0], [0.0, 0.0, -7.735]], "fractional_positions": {"Ba": "0.0000 0.9931 0.5000", "Sr": "0.0000 0.9850 0.0000; 0.5000 0.4836 0.5000; 0.5000 0.4847 0.0000", "Ti": "0.0000 0.4803 0.7525; 0.0000 0.4803 0.2475; 0.5000 0.9788 0.7524; 0.5000 0.9788 0.2476", "O": "0.0000 0.5076 0.5000; 0.0000 0.5178 0.0000; 0.2479 0.2621 0.7549; 0.5000 0.0159 0.5000; 0.2479 0.2621 0.2451; 0.5000 0.0145 0.0000; 0.2558 0.7578 0.7538; 0.2558 0.7578 0.2462; 0.7521 0.2621 0.7549; 0.7442 0.7578 0.7538; 0.7521 0.2621 0.2451; 0.7442 0.7578 0.2462"}}, "notes_on_the_results": {"doubts": ["The functionals end in different space groups, which adds to their differences.", "The dopants have one of several orientations to the film, the same at every strain. In the stress-free cell, PBEsol's permittivity is 383 normal to this plane, and 145 to 383 over the planes that are equivalent without dopants or distortions.", "In r²SCAN+rVV10, PBEsol and the LDA the cell is polar, so its permittivity may be a frozen ferroelectric's, and far from that at room temperature."]}, "run_times": ["a search with the learned potential PET-MAD, 2 runs (20 atoms): 69 to 78 s each on 16 vCPUs (Intel Xeon).", "PBEsol relaxation in VASP, 6 runs (20 atoms): 112 to 339 s each on 16 vCPUs (AMD EPYC, Intel Xeon).", "PBEsol forces on displaced atoms in VASP, 11 runs (20 atoms): 560 to 1,363 s each on 16 vCPUs (AMD EPYC, Intel Xeon).", "r²SCAN+rVV10 relaxation in VASP, 2 runs (20 atoms): 1,082 to 1,369 s each on 16 vCPUs (AMD EPYC, Intel Xeon).", "PBEsol permittivity and Born charges by perturbation theory in VASP, 3 runs (20 atoms): 980 to 1,253 s each on 16 vCPUs (AMD EPYC, Intel Xeon).", "r²SCAN+rVV10 forces on displaced atoms in VASP, 7 runs (20 atoms): 598 to 995 s each on 16 vCPUs (AMD EPYC, Intel Xeon).", "r²SCAN+rVV10 relaxation under constant forces in VASP (20 atoms): 787 s on 16 vCPUs (AMD EPYC).", "r²SCAN+rVV10 levels on a fine mesh in VASP (20 atoms): 306 s on 16 vCPUs (AMD EPYC).", "PBEsol relaxation under constant forces in VASP (20 atoms): 189 s on 16 vCPUs (AMD EPYC).", "PBEsol levels on a fine mesh in VASP, 3 runs (20 atoms): 128 to 221 s each on 16 vCPUs (AMD EPYC, Intel Xeon).", "LDA relaxation in VASP, 2 runs (20 atoms): 270 to 547 s each on 16 vCPUs (AMD EPYC).", "LDA forces on displaced atoms in VASP, 2 runs (20 atoms): 447 to 641 s each on 16 vCPUs (Intel Xeon).", "LDA permittivity and Born charges by perturbation theory in VASP (20 atoms): 509 s on 16 vCPUs (Intel Xeon).", "LDA relaxation under constant forces in VASP (20 atoms): 191 s on 16 vCPUs (AMD EPYC).", "LDA levels on a fine mesh in VASP (20 atoms): 206 s on 16 vCPUs (AMD EPYC).", "HSE06 single point in VASP, 2 runs (20 atoms): 311 to 378 s each on 32 vCPUs (AMD EPYC, Intel Xeon).", "dielectric-dependent hybrid single point in VASP (20 atoms): 396 s on 32 vCPUs (AMD EPYC)."]}